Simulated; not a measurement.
{"subject": "Diffusion of one In adatom at an A step (with a square microfacet) of Ag(111)", "series": ["Adatoms at an A step (with a square microfacet) of Ag(111), in which the adatom changes", "In adatoms at an A step (with a square microfacet) of metals' close-packed faces, in which the substrate's metal changes"], "substrate": "The cell has Ag₈₀ and one adatom, in 11.53 × 11.89 Å at 90°, and is 24.9 Å high. It was cut from the fcc crystal (a = 4.077 Å in r²SCAN+rVV10), with close-packed rows along x, and its lowest 40 atoms are held. The slab is the vicinal (3 2 2) face, whose straight steps have no kinks and lie only four or five rows apart. The clean slab was relaxed in each semilocal method, also from one random shake, which found nothing lower by over 0.02 eV. No other reconstruction was tried, whatever the real face does.", "method": {"r²SCAN+rVV10": "Plane-wave PAW in the DFT code, with a cutoff of 450 eV (the middle of a smooth one), 3 × 3 k-points centred on Γ, Gaussian smearing of 0.15 eV extrapolated to zero, and a dipole correction. Sites and saddles were run without spin, unless a test of each found a lower magnetic state. Each site and saddle is converged to 0.03 eV/Å on DFT's own forces, and each saddle's DFT curvature along its path is negative or nearly zero, unless a doubt says otherwise. Forces had an SCF tolerance of 1e-6 eV an atom, which is looser than the default. Each energy had the default, and the program's search for lower electronic states.", "PBEsol": "Converged in the same way at its own lattice constant (-0.6%), with a cutoff of 420 eV. Its points began at r²SCAN+rVV10's, and it had no search of its own for other sites or paths.", "RPBE": "Converged in the same way at its own lattice constant (+3.3%), with a cutoff of 420 eV. Its points began at r²SCAN+rVV10's, and it had no search of its own for other sites or paths.", "search": "The learned potential PET-MAD-S v1.6.0 and then PET-OMAD-S v1.0.0, corrected to this case's 29 r²SCAN+rVV10 points, proposed the structures. From 19 unlike places it found 6 sites and traced 5 paths between sites, and 3 exchanges with one surface atom, of which DFT followed the lowest if it came within about 0.6 eV of the hops. Every energy here is DFT's, but which sites a saddle joins, and the stability of each point in other directions, rest on that corrected potential.", "left_out": "The energies have no zero-point or thermal part, and no spin–orbit coupling. The cell is neutral, and the surface has no defects but those named."}, "known_errors": ["Against 5 measured barriers along steps, r²SCAN+rVV10's median error is 35% (0.27 eV), and against 10 measured Ehrlich–Schwoebel barriers it is 0.15 eV (120% of their mean size), with 0.68 eV the worst. PBEsol's are 39% and 136%, and RPBE's 30% and 98%. Always guessing the median measured value would err by 18% and 0.05 eV (44%), so both miss our marks. It was noticed afterwards that one measured descent probably counts from a trap at the step's brink. Counted so, r²SCAN+rVV10's median error falls to 0.10 eV (85%), which still misses. Real steps have kinks, at which descent can be easier. On flat faces, mostly of metals, r²SCAN+rVV10's barriers have a median error of 26% against 87 measurements, which misses our mark of 20%.", "Against 26 measured adsorption energies of metal atoms, nearly all on metals, r²SCAN+rVV10's median error is 26% (0.53 eV; always guessing the measured median gives 15%), and it binds too strongly in 21. That misses our mark of 10%.", "A harder search from other starts, begun on another potential, was made for 7 random cases of this sort (1 slower one had not ended, and may do worse). It changed none of 27 barriers by over 0.03 eV, and 1 more had a value in only one of the searches. Rearranged structures are only met by chance, and it met one over 0.1 eV below the usual search's lowest in none of those cases.", "In 4 random cases at steps, one more layer with a finer k-mesh and more vacuum changed barriers by a mean of 0.02 eV (4% of their mean size) and at most 0.05 eV, and adsorption energies by a mean of 0.01 eV (1% or less of their mean size) and at most 0.01 eV. It changed one case's Ehrlich–Schwoebel barriers by more, from +0.09 to -0.06 eV by a hop, and from -0.07 to -0.16 by exchange. Wider terraces weren't tried. "], "meanings": "An adsorption energy is from the clean slab and the free atom, and is negative where the atom binds. The terrace's hop runs along the step, between the first and second rows behind the edge's own. A barrier for descending counts from the lowest site at the brink, or from the terrace's if the brink has none. An Ehrlich–Schwoebel barrier is the descent's saddle less that of the terrace's hop. In an exchange the adatom takes the place of an atom of the edge, and pushes it out to the step's foot. Exchange on the terrace and along the foot isn't covered, though on some (100) faces it is the terrace's easier move.", "energies_eV": {"barrier for hopping on the terrace": {"r²SCAN+rVV10": 0.047, "PBEsol": 0.049, "RPBE": 0.029}, "barrier for hopping along the step's foot": {"r²SCAN+rVV10": 0.208, "PBEsol": 0.23, "RPBE": 0.147}, "barrier for descending by a hop": {"r²SCAN+rVV10": 0.288, "PBEsol": 0.29, "RPBE": 0.2}, "Ehrlich–Schwoebel barrier, by a hop": {"r²SCAN+rVV10": 0.267, "PBEsol": 0.256, "RPBE": 0.179}, "barrier for descending by exchange": {"r²SCAN+rVV10": 0.196, "PBEsol": 0.232, "RPBE": 0.186}, "Ehrlich–Schwoebel barrier, by exchange": {"r²SCAN+rVV10": 0.175, "PBEsol": 0.199, "RPBE": 0.165}, "energy at the step's foot, from the terrace": {"r²SCAN+rVV10": -0.579, "PBEsol": -0.571, "RPBE": -0.372}, "adsorption energy at the step's foot": {"r²SCAN+rVV10": -3.104, "PBEsol": -3.17, "RPBE": -2.175}}, "agreement_between_methods": ["The barrier for hopping along the step's foot spans 0.083 eV among these 3 methods, or 43% of their mean size.", "The adsorption energy at the step's foot spans 0.995 eV among these 3 methods, or 35% of their mean size.", "Of descent by a hop and descent by exchange, descent by exchange is lower in r²SCAN+rVV10 and PBEsol, while the two lie within 0.02 eV in RPBE.", "They agree on the sign of each energy that more than one of them gives."], "rates_per_second": {"about": "At 25, 100, 250 and 400 °C, for crossing one copy of that saddle from the site that its barrier counts from, by transition-state theory with no tunnelling or recrossing. Every method takes r²SCAN+rVV10's prefactors, which treat the adatom alone, on a held slab, as a quantum harmonic oscillator. The prefactors haven't been checked against measurements, and an error of 0.1 eV in a barrier changes a rate 49-fold at 25 °C and 5.6-fold at 400 °C.", "hopping on the terrace": {"prefactor": "9.2e11, 9.2e11, 9.2e11, 9.2e11 (from vibrations of 1.2, 1.3 and 2.8 THz at the site, and 1.6 and 2.9 THz across the saddle)", "note": "The barrier is under 3 kT from 25 °C in r²SCAN+rVV10, PBEsol and RPBE. The motion is then no longer by separate hops, and the rate is only a scale.", "r²SCAN+rVV10": "1.5e11, 2.1e11, 3.2e11, 4.1e11", "PBEsol": "1.4e11, 2.0e11, 3.1e11, 4.0e11", "RPBE": "3.0e11, 3.7e11, 4.8e11, 5.6e11", "fastest_over_slowest": "2.2, 1.9, 1.6, 1.4"}, "hopping along the step's foot": {"prefactor": "2.0e12, 2.0e12, 2.0e12, 2.0e12 (from vibrations of 1.7, 2.5 and 2.6 THz at the site, and 2.0 and 2.8 THz across the saddle)", "note": "The barrier is under 3 kT from 400 °C in RPBE. The motion is then no longer by separate hops, and the rate is only a scale.", "r²SCAN+rVV10": "6.0e8, 3.1e9, 2.0e10, 5.5e10", "PBEsol": "2.6e8, 1.5e9, 1.2e10, 3.7e10", "RPBE": "6.5e9, 2.0e10, 7.6e10, 1.6e11", "fastest_over_slowest": "25, 13, 6.3, 4.2"}, "descending by a hop": {"prefactor": "9.0e11, 9.0e11, 9.0e11, 9.0e11 (from vibrations of 1.2, 1.4 and 2.9 THz at the site, and 1.7 and 3.0 THz across the saddle)", "r²SCAN+rVV10": "1.2e7, 1.2e8, 1.5e9, 6.3e9", "PBEsol": "1.1e7, 1.1e8, 1.4e9, 6.1e9", "RPBE": "3.7e8, 1.8e9, 1.1e10, 2.9e10", "fastest_over_slowest": "33, 16, 7.4, 4.7"}, "descending by exchange": {"prefactor": "9.2e11, 9.2e11, 9.2e11, 9.2e11 (assumed to be that for hopping on the terrace, so these rates may be tenfold off or more)", "r²SCAN+rVV10": "4.5e8, 2.1e9, 1.2e10, 3.1e10", "PBEsol": "1.1e8, 6.8e8, 5.4e9, 1.7e10", "RPBE": "6.6e8, 2.8e9, 1.5e10, 3.7e10", "fastest_over_slowest": "6, 4.2, 2.8, 2.2"}}, "sites_and_saddles_in_r²SCAN+rVV10": {"terrace site": {"nearest_neighbours_A": "2 Ag at 2.82, 1 Ag at 2.84", "distance_beyond_the_edge's_row_A": -4.07, "height_over_the_edge's_row_A": 2.32, "most_displaced_atom_of_the_slab": "Ag, by 0.06 Å", "adatom's_Bader_charge_e": 0.39, "adatom's_Hirshfeld_moment_muB": 0.0, "change_in_the_work_function_eV": -0.19, "atoms_around_the_adatom_A": "In 0.00 0.00 0.00; Ag 0.02 -2.10 -1.88; Ag -1.46 0.38 -2.39; Ag 1.49 0.37 -2.38; Ag 0.02 2.78 -2.80; Ag -2.85 -2.04 -1.84; Ag 2.90 -2.04 -1.85"}, "saddle on the terrace": {"energy_over_the_terrace_site_eV": 0.047, "nearest_neighbours_A": "2 Ag at 2.76, 1 Ag at 3.25", "distance_beyond_the_edge's_row_A": -3.64, "height_over_the_edge's_row_A": 2.34, "most_displaced_atom_of_the_slab": "Ag, by 0.11 Å", "adatom's_Bader_charge_e": 0.39, "adatom's_Hirshfeld_moment_muB": 0.0, "change_in_the_work_function_eV": -0.2, "adatom's_rough_share_of_the_motion_along_the_path": 0.99, "atoms_around_the_adatom_A": "In 0.00 0.00 0.00; Ag 0.81 -1.70 -2.02; Ag -0.70 0.83 -2.54; Ag -2.08 -1.60 -1.92; Ag 2.19 0.78 -2.42; Ag -0.67 -4.05 -1.57; Ag -3.56 0.80 -2.46; Ag 0.77 3.21 -2.92"}, "site at the brink": {"energy_over_the_terrace_site_eV": 0.026, "nearest_neighbours_A": "2 Ag at 2.80, 1 Ag at 2.87", "distance_beyond_the_edge's_row_A": -1.66, "height_over_the_edge's_row_A": 2.3, "most_displaced_atom_of_the_slab": "Ag, by 0.06 Å", "adatom's_Bader_charge_e": 0.37, "adatom's_Hirshfeld_moment_muB": 0.0, "change_in_the_work_function_eV": -0.17, "atoms_around_the_adatom_A": "In 0.00 0.00 0.00; Ag 1.48 0.33 -2.35; Ag -1.48 0.33 -2.35; Ag 0.00 -2.14 -1.92; Ag 0.00 2.72 -2.78; Ag 2.87 -2.08 -1.89; Ag -2.88 -2.08 -1.89"}, "saddle of the descent by a hop": {"energy_over_the_terrace_site_eV": 0.315, "nearest_neighbours_A": "2 Ag at 2.73", "distance_beyond_the_edge's_row_A": 0.89, "height_over_the_edge's_row_A": 2.08, "most_displaced_atom_of_the_slab": "Ag, by 0.06 Å", "adatom's_Bader_charge_e": 0.42, "adatom's_Hirshfeld_moment_muB": 0.0, "change_in_the_work_function_eV": -0.27, "adatom's_rough_share_of_the_motion_along_the_path": 0.98, "atoms_around_the_adatom_A": "In 0.00 0.00 0.00; Ag -1.49 0.44 -2.25; Ag 1.50 0.44 -2.24; Ag 0.00 2.85 -2.57; Ag -1.44 -1.76 -4.01; Ag 1.45 -1.76 -4.01"}, "saddle of the descent by exchange": {"energy_over_the_terrace_site_eV": 0.223, "nearest_neighbours_A": "1 Ag at 2.68, 1 Ag at 2.71, 1 Ag at 2.86, 1 Ag at 3.04", "distance_beyond_the_edge's_row_A": -0.85, "height_over_the_edge's_row_A": 1.74, "most_displaced_atom_of_the_slab": "Ag, by 1.09 Å, with its neighbours 1 Ag at 2.61, 1 In at 2.68, 1 Ag at 2.73, 1 Ag at 2.90 Å", "adatom's_Bader_charge_e": 0.35, "adatom's_Hirshfeld_moment_muB": 0.0, "change_in_the_work_function_eV": -0.09, "adatom's_rough_share_of_the_motion_along_the_path": 0.28, "atoms_around_the_adatom_A": "In 0.00 0.00 0.00; Ag 0.78 -2.14 -1.40; Ag -1.19 1.37 -2.01; Ag 1.74 1.24 -1.90; Ag -2.42 -1.12 -1.46; Ag 3.30 -1.11 -1.45; Ag -1.08 -0.95 -3.87"}, "site at the step's foot": {"energy_over_the_terrace_site_eV": -0.579, "nearest_neighbours_A": "1 Ag at 2.87, 4 Ag at 2.88", "distance_beyond_the_edge's_row_A": 2.54, "height_over_the_edge's_row_A": 0.09, "most_displaced_atom_of_the_slab": "Ag, by 0.09 Å", "adatom's_Bader_charge_e": 0.34, "adatom's_Hirshfeld_moment_muB": 0.0, "change_in_the_work_function_eV": 0.02, "atoms_around_the_adatom_A": "In 0.00 0.00 0.00; Ag 0.00 -2.17 -1.88; Ag 1.45 2.43 -0.53; Ag 1.50 0.25 -2.45; Ag -1.45 2.43 -0.53; Ag -1.50 0.25 -2.45; Ag 0.00 2.71 -2.96; Ag 2.88 -2.18 -1.93; Ag -2.88 -2.18 -1.93"}, "saddle along the step's foot": {"energy_over_the_terrace_site_eV": -0.371, "nearest_neighbours_A": "1 Ag at 2.77, 1 Ag at 2.87, 2 Ag at 3.02", "distance_beyond_the_edge's_row_A": 2.97, "height_over_the_edge's_row_A": 0.12, "most_displaced_atom_of_the_slab": "Ag, by 0.18 Å", "adatom's_Bader_charge_e": 0.35, "adatom's_Hirshfeld_moment_muB": 0.0, "change_in_the_work_function_eV": -0.01, "adatom's_rough_share_of_the_motion_along_the_path": 0.97, "atoms_around_the_adatom_A": "In 0.00 0.00 0.00; Ag 0.00 0.70 -2.68; Ag 0.00 2.79 -0.65; Ag -1.43 -1.75 -2.00; Ag 1.43 -1.75 -2.00; Ag -2.88 0.66 -2.50; Ag 2.88 0.66 -2.50; Ag -2.87 2.84 -0.68; Ag 2.87 2.84 -0.68"}}, "clean_surface": {"work_function_eV": {"r²SCAN+rVV10": 4.37, "PBEsol": 4.47, "RPBE": 4.13}}, "free_atom": {"moment_muB": {"r²SCAN+rVV10": 1.0, "PBEsol": 1.0, "RPBE": 1.0}}, "run_times": ["r²SCAN+rVV10 relaxation of a bulk metal in the DFT code (1 atoms): 8 s on 8 vCPUs (AMD EPYC).", "r²SCAN+rVV10 relaxation of a clean slab (80 atoms): 582 s on 16 vCPUs (AMD EPYC).", "search for sites and paths on the learned potential PET-MAD-S v1.6.0 (81 atoms): 342 s on 8 vCPUs (Intel Xeon).", "r²SCAN+rVV10 single points that steer the search in the DFT code, 5 runs (81 atoms): 13 to 23 s each on one H100.", "search for sites and paths on the learned potential PET-OMAD-S v1.0.0, corrected to the DFT points so far, 3 runs (81 atoms): 138 to 280 s each on 8 vCPUs (Intel Xeon).", "r²SCAN+rVV10 points that settle a minimum, and its search for lower states, in the DFT code, 3 runs (81 atoms): 37 to 59 s each on one H100.", "r²SCAN+rVV10 points that settle a saddle, and its search for lower states, in the DFT code, 4 runs (81 atoms): 45 to 60 s each on one H100.", "r²SCAN+rVV10 single point of a clean slab, with the search for lower states, in the DFT code (80 atoms): 479 s on 16 vCPUs (AMD EPYC).", "r²SCAN+rVV10 states of a free atom in the DFT code (1 atoms): 169 s on 8 vCPUs (AMD EPYC).", "r²SCAN+rVV10 single points for the adatom's vibrations in the DFT code, 6 runs (81 atoms): 23 to 38 s each on one H100.", "PBEsol relaxation of a bulk metal in the DFT code (1 atoms): 8 s on 8 vCPUs (AMD EPYC).", "PBEsol relaxation of a clean slab, 2 runs (80 atoms): 45 to 281 s each on 16 vCPUs (AMD EPYC).", "PBEsol single point of a clean slab, with the search for lower states, in the DFT code (80 atoms): 314 s on 16 vCPUs (AMD EPYC).", "PBEsol states of a free atom in the DFT code (1 atoms): 49 s on 8 vCPUs (AMD EPYC).", "PBEsol points that settle a minimum, and its search for lower states, in the DFT code, 3 runs (81 atoms): 26 to 34 s each on one H100.", "PBEsol points that settle a saddle, and its search for lower states, in the DFT code, 4 runs (81 atoms): 30 to 44 s each on one H100.", "RPBE relaxation of a bulk metal in the DFT code (1 atoms): 8 s on 8 vCPUs (AMD EPYC).", "RPBE relaxation of a clean slab, 2 runs (80 atoms): 29 to 292 s each on 16 vCPUs (AMD EPYC).", "RPBE single point of a clean slab, with the search for lower states, in the DFT code (80 atoms): 360 s on 16 vCPUs (AMD EPYC).", "RPBE states of a free atom in the DFT code (1 atoms): 86 s on 8 vCPUs (AMD EPYC).", "RPBE points that settle a minimum, and its search for lower states, in the DFT code, 3 runs (81 atoms): 29 to 39 s each on one H100.", "RPBE points that settle a saddle, and its search for lower states, in the DFT code, 4 runs (81 atoms): 33 to 51 s each on one H100."]}